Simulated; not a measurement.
{"formula": "Cs2MoBr4Cl2", "space_group": "C2/m", "property": "refractive index and optical absorption", "method": {"name": "r²SCAN+U+rVV10 by independent particles, moved to HSE06's gap, without excitons, local fields, phonons or spin–orbit coupling", "program": "dft", "known_error": "We have no test on magnets, and in our tests on 54 other crystals with direct gaps over 1.2 eV, it missed the refractive index measured below the gap by 3% on average."}, "notes": ["In a magnet one shift for all transitions is crude, and those within an ion's own shell, which colour many such crystals, are missing.", "The onsets share the error of HSE06's gap. In our one test on a magnet of a 4d or 5d metal HSE06's gap was about 2 eV wider than the measured one, and in 44 magnetic insulators of 3d metals it missed by 0.7 eV on average.", "The remaining notes are on the crystal's structure and ground state.", "r²SCAN+U+rVV10 can choose the wrong magnetic order, or give one to a crystal that really has none."], "caution": "The crystal's structure or ground state is in some doubt; see the notes after the results.", "values": {"refractive_index_at_long_wavelengths": 2.04, "electronic_permittivity": 4.17, "refractive_index_at_589_nm": 2.02, "refractive_index_at_589_nm_by_polarisation": {"nearly perpendicular to the ab plane": 1.58, "at 23° from b": 2.19, "at 23° from a": 2.24}, "birefringence_at_long_wavelengths": 0.053, "birefringence_at_589_nm": 0.653, "abbe_number": null, "onset_of_direct_absorption_at_1_per_μm_eV": 1.4, "onset_above_band_gap_eV": 0.13, "onset_of_direct_absorption_at_10_per_μm_eV": 3.88, "direct_absorption_at_589_nm_per_μm": 4.8, "efficiency_of_an_ideal_solar_cell_0.5_μm_thick_by_direct_absorption_percent": 27.9}, "structure": {"cell": {"a": 12.675, "b": 7.463, "c": 6.116, "beta": 89.28}, "sites": [["Cs", "4i", 0.3335, 0, 0.2588], ["Mo", "2a", 0, 0, 0], ["Br", "8j", 0.0846, 0.2447, 0.2359], ["Cl", "4i", 0.1532, 0, 0.7709]], "relaxed_in": "r²SCAN+U+rVV10 (U = 2.7 eV on Mo)", "starting_structure": "a calculated one from the Alexandria database"}, "ground_state": {"method": "r²SCAN+U+rVV10", "program": "dft", "energy_above_hull_meV_per_atom": 25, "magnetic_order": "antiferromagnetic"}, "notes_on_the_results": {"notes": ["Every transition is moved up by 0.43 eV, which makes the least direct gap 1.37 eV, as in HSE06. The band gap in HSE06 is 1.28 eV, and without phonons nothing is absorbed between the two.", "The transition across r²SCAN+U+rVV10's least direct gap is weak: its Kane energy 2|p|²/m is 0.01 eV, as a mean over polarisations. The first transition at that point whose mean Kane energy is 1 eV or more lies 2.90 eV higher.", "Some polarisation reaches 1 per μm at 1.37 eV, and at 1.83 eV all of them do, a spread of 0.47 eV. The first polarisation lies at 29° from a and the last at 26° from a, 55° apart. In between, the strongest absorption falls back to 1.4 per μm, at 1.50 eV.", "Up to 8 eV, the mean ε₂, smoothed by 0.1 eV, has 5 peaks, of which the lowest in energy and the most prominent are 1.4 at 1.9 eV, 2.9 at 4.5 eV, 3.1 at 5.1 eV and 2.8 at 6.2 eV.", "Light of 589 nm lies above the direct gap, so the index there is the real part of a complex one, which we haven't tested and which can change fast with the wavelength. The mean index doesn't rise from 656 nm to 486, where it is 2.28 and 2.05, so it has no Abbe number.", "Sunlight (AM1.5G) offers 36.5 mA/cm² above the band gap of 1.28 eV, of which a film 500 nm thick on a mirror, with no reflection at its front, absorbs 31.1 by direct transitions. With only the radiative loss of a perfect absorber with that gap, a film's efficiency would be 27.9%.", "The remaining notes are on the crystal's structure and ground state.", "The gap in r²SCAN+U+rVV10 may be too narrow, but a U on Mo or W can also open a gap in a crystal that is really a metal."]}, "run_times": {"this_property": ["HSE06 single point with band energies, 2 runs (18 atoms, 18 k-points, bands at 7 k-points, spin-polarised): 75 s to 2.5 min each on 32 vCPUs (AMD EPYC).", "PBEsol+U single point, 2 runs (18 atoms, 4 k-points, spin-polarised): 11 to 13 s each on 4 vCPUs.", "PBEsol+U search for the lowest filling of the orbitals (18 atoms, 4 k-points, spin-polarised, light settings): 32 s on 4 vCPUs (AMD EPYC).", "r²SCAN+U+rVV10 single point with independent-particle optics (18 atoms, 108 k-points, 184 bands, k·p interpolation between the k-points, spin-polarised): 4.6 min on 16 vCPUs (AMD EPYC).", "r²SCAN+U+rVV10 single point with independent-particle optics (18 atoms, 108 k-points, 1 k-point for the optics, 40 empty bands, spin-polarised): 1.7 min on 16 vCPUs (Intel Xeon).", "Together these used 3.7 vCPU-hours."]}}